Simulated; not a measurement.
{"formula": "MgGeP2", "space_group": "I-42d", "property": "infrared spectrum", "method": {"name": "r²SCAN, from the harmonic vibrations at Γ and the Born charges", "program": "dft", "known_error": "In our tests of r²SCAN on 200 measured infrared and Raman lines of 41 crystals, half of the frequencies were within 1.6% and nine in ten within 7%, soft ones worst, but no intensity was compared with a measurement."}, "notes": ["By symmetry, the optical modes are A1 + 3B1, seen in Raman spectra alone; 3B2 + 6E, seen in both Raman and infrared spectra; and 2A2, seen in neither.", "The lines are at their harmonic, transverse frequencies. Stability away from Γ wasn't calculated. Only some are described one by one, mostly the strongest. Intensities are areas, averaged over directions and for a mole of the formula as it's written. A relative one has the largest as 100, and is null where symmetry forbids the line. Brackets give the direction of the field that is absorbed. Only the main shares of the kinetic energy are given. A line with no motion named may still stretch bonds.", "The remaining notes are on the crystal's structure and ground state.", "The gap in r²SCAN is typically 20 to 30% too narrow, by our tests."], "structure": {"cell": {"a": 5.766, "c": 10.611}, "sites": [["Mg", "4a", 0, 0, 0], ["Ge", "4b", 0, 0, 0.5], ["P", "8d", 0.2805, 0.25, 0.125]], "relaxed_in": "r²SCAN", "starting_structure": "a calculated one from the Materials Project"}, "values": {"infrared_active_lines": 9, "strongest_line_cm-1": 375, "its_intensity_km_per_mol": 735, "total_intensity_km_per_mol": 1498, "highest_polar_longitudinal_frequency_cm-1": 419, "lines": [{"frequency_cm-1": 115, "symmetry": "E (⊥ c)", "relative_intensity": 0, "raman_active": true, "kinetic_energy": "P 39%, Ge 34%, Mg 27%"}, {"frequency_cm-1": 264, "symmetry": "E (⊥ c)", "relative_intensity": 4, "raman_active": true, "kinetic_energy": "Mg 59%, Ge 39%"}, {"frequency_cm-1": 339, "symmetry": "B2 (∥ c)", "relative_intensity": 53, "raman_active": true, "kinetic_energy": "P 54%, Mg 39%"}, {"frequency_cm-1": 340, "symmetry": "E (⊥ c)", "relative_intensity": 7, "raman_active": true, "kinetic_energy": "Mg 51%, P 46%"}, {"frequency_cm-1": 372, "symmetry": "E (⊥ c)", "relative_intensity": 33, "raman_active": true, "kinetic_energy": "P 75%, Ge 20%", "motion": "stretches Ge–P"}, {"frequency_cm-1": 375, "symmetry": "E (⊥ c)", "relative_intensity": 100, "raman_active": true, "kinetic_energy": "P 61%, Mg 23%, Ge 16%", "motion": "stretches Ge–P"}, {"frequency_cm-1": 381, "symmetry": "B2 (∥ c)", "relative_intensity": 7, "raman_active": true, "kinetic_energy": "P 81%, Ge 16%", "motion": "stretches Ge–P"}, {"frequency_cm-1": 389, "symmetry": "B1", "relative_intensity": null, "raman_active": true, "kinetic_energy": "P 78%, Mg 19%"}], "all_absorbing_lines_cm-1": [115, 142, 155, 264, 339, 340, 372, 375, 381], "their_relative_intensities": [0, 0, 0, 4, 53, 7, 33, 100, 7]}, "ground_state": {"method": "r²SCAN", "program": "dft", "energy_above_hull_meV_per_atom": 4, "magnetic_order": "none"}, "notes_on_the_results": {"notes": ["The Born charges, as means over directions and each element's atoms, are 1.91 for Mg, 2.28 for Ge and −2.09 for P."]}, "run_times": {"this_property": ["r²SCAN DFPT Γ-point phonons, permittivity and Born charges with their ground state (8 atoms, 5×5×5 k-mesh, 6×6×6 k-mesh for the field's response in a reduced basis): 3.7 min on 16 vCPUs (Intel Xeon)."]}}